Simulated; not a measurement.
{"formula": "Cs2CrO4", "space_group": "Pnma", "property": "infrared spectrum", "method": {"name": "r²SCAN, from the harmonic vibrations at Γ and the Born charges", "program": "dft", "known_error": "In our tests of r²SCAN on 200 measured infrared and Raman lines of 41 crystals, half of the frequencies were within 1.6% and nine in ten within 7%, soft ones worst, but no intensity was compared with a measurement."}, "notes": ["By symmetry, the optical modes are 13Ag + 8B1g + 13B2g + 8B3g, seen in Raman spectra alone; 12B1u + 7B2u + 12B3u, seen in infrared spectra alone; and 8Au, seen in neither.", "Only a few kinds of bond are examined in naming a mode's motion, so it may also stretch others.", "The lines are at their harmonic, transverse frequencies. Stability away from Γ wasn't calculated. Intensities are areas, averaged over directions and for a mole of the formula as it's written. A relative one has the largest as 100, and is null where symmetry forbids the line. Brackets give the direction of the field that is absorbed. Only the main shares of the kinetic energy are given.", "The remaining notes are on the crystal's structure and ground state.", "In a chromate or an alkali metal's vanadate, the gap in r²SCAN can be too wide, as four were by 15 to 23% in our tests."], "caution": "Some of these results are doubtful; see the notes after them.", "structure": {"cell": {"a": 8.452, "b": 6.295, "c": 11.216}, "sites": [["Cs", "4c", 0.0153, 0.25, 0.1949], ["Cs", "4c", 0.3315, 0.25, 0.9101], ["Cr", "4c", 0.2647, 0.25, 0.5799], ["O", "4c", 0.208, 0.25, 0.4393], ["O", "4c", 0.4583, 0.25, 0.5876], ["O", "8d", 0.1948, 0.0361, 0.6455]], "relaxed_in": "r²SCAN", "starting_structure": "a measured one from the Crystallography Open Database"}, "values": {"infrared_active_lines": 31, "strongest_line_cm-1": 910, "its_intensity_km_per_mol": 774, "total_intensity_km_per_mol": 2509, "highest_polar_longitudinal_frequency_cm-1": 961, "lines": [{"frequency_cm-1": 31, "symmetry": "Ag", "relative_intensity": null, "raman_active": true, "kinetic_energy": "Cs 72%, O 21%"}, {"frequency_cm-1": 39, "symmetry": "B1u (∥ c)", "relative_intensity": 0, "raman_active": false, "kinetic_energy": "Cs 82%"}, {"frequency_cm-1": 42, "symmetry": "Au", "relative_intensity": null, "raman_active": false, "kinetic_energy": "Cs 68%, O 19%"}, {"frequency_cm-1": 43, "symmetry": "B3g", "relative_intensity": null, "raman_active": true, "kinetic_energy": "Cs 83%"}, {"frequency_cm-1": 45, "symmetry": "B1g", "relative_intensity": null, "raman_active": true, "kinetic_energy": "Cs 73%, O 16%"}, {"frequency_cm-1": 48, "symmetry": "B2g", "relative_intensity": null, "raman_active": true, "kinetic_energy": "Cs 93%"}, {"frequency_cm-1": 51, "symmetry": "Au", "relative_intensity": null, "raman_active": false, "kinetic_energy": "Cs 91%"}, {"frequency_cm-1": 52, "symmetry": "Ag", "relative_intensity": null, "raman_active": true, "kinetic_energy": "Cs 99%"}, {"frequency_cm-1": 52, "symmetry": "B1g", "relative_intensity": null, "raman_active": true, "kinetic_energy": "Cs 89%"}, {"frequency_cm-1": 52, "symmetry": "B3u (∥ a)", "relative_intensity": 0, "raman_active": false, "kinetic_energy": "Cs 97%"}, {"frequency_cm-1": 55, "symmetry": "Ag", "relative_intensity": null, "raman_active": true, "kinetic_energy": "Cs 75%"}, {"frequency_cm-1": 57, "symmetry": "B2g", "relative_intensity": null, "raman_active": true, "kinetic_energy": "Cs 95%"}, {"frequency_cm-1": 57, "symmetry": "B3g", "relative_intensity": null, "raman_active": true, "kinetic_energy": "Cs 88%"}, {"frequency_cm-1": 59, "symmetry": "Ag", "relative_intensity": null, "raman_active": true, "kinetic_energy": "Cs 92%"}, {"frequency_cm-1": 63, "symmetry": "B1u (∥ c)", "relative_intensity": 0, "raman_active": false, "kinetic_energy": "Cs 89%"}, {"frequency_cm-1": 64, "symmetry": "B3u (∥ a)", "relative_intensity": 0, "raman_active": false, "kinetic_energy": "Cs 99%"}, {"frequency_cm-1": 65, "symmetry": "B3u (∥ a)", "relative_intensity": 0, "raman_active": false, "kinetic_energy": "Cs 88%"}, {"frequency_cm-1": 66, "symmetry": "B2u (∥ b)", "relative_intensity": 0, "raman_active": false, "kinetic_energy": "Cs 95%"}, {"frequency_cm-1": 69, "symmetry": "B2g", "relative_intensity": null, "raman_active": true, "kinetic_energy": "Cs 81%"}, {"frequency_cm-1": 77, "symmetry": "B2u (∥ b)", "relative_intensity": 6, "raman_active": false, "kinetic_energy": "O 68%, Cs 18%"}, {"frequency_cm-1": 79, "symmetry": "B2g", "relative_intensity": null, "raman_active": true, "kinetic_energy": "Cs 87%"}, {"frequency_cm-1": 82, "symmetry": "B1u (∥ c)", "relative_intensity": 0, "raman_active": false, "kinetic_energy": "Cs 84%"}, {"frequency_cm-1": 83, "symmetry": "B3g", "relative_intensity": null, "raman_active": true, "kinetic_energy": "O 75%, Cr 18%"}, {"frequency_cm-1": 83, "symmetry": "Au", "relative_intensity": null, "raman_active": false, "kinetic_energy": "O 53%, Cs 29%, Cr 18%"}, {"frequency_cm-1": 87, "symmetry": "B1g", "relative_intensity": null, "raman_active": true, "kinetic_energy": "O 65%, Cs 21%"}, {"frequency_cm-1": 93, "symmetry": "Ag", "relative_intensity": null, "raman_active": true, "kinetic_energy": "O 49%, Cr 36%", "motion": "shifts CrO₄ groups"}, {"frequency_cm-1": 94, "symmetry": "B1u (∥ c)", "relative_intensity": 10, "raman_active": false, "kinetic_energy": "O 37%, Cs 36%, Cr 27%", "motion": "shifts CrO₄ groups"}, {"frequency_cm-1": 97, "symmetry": "B2g", "relative_intensity": null, "raman_active": true, "kinetic_energy": "O 64%, Cr 25%", "motion": "shifts CrO₄ groups"}, {"frequency_cm-1": 98, "symmetry": "B1u (∥ c)", "relative_intensity": 0, "raman_active": false, "kinetic_energy": "O 70%, Cs 18%"}, {"frequency_cm-1": 101, "symmetry": "Au", "relative_intensity": null, "raman_active": false, "kinetic_energy": "O 93%", "motion": "turns CrO₄ groups"}, {"frequency_cm-1": 103, "symmetry": "Ag", "relative_intensity": null, "raman_active": true, "kinetic_energy": "O 47%, Cr 27%, Cs 26%", "motion": "shifts CrO₄ groups"}, {"frequency_cm-1": 103, "symmetry": "B3u (∥ a)", "relative_intensity": 8, "raman_active": false, "kinetic_energy": "O 61%, Cs 21%, Cr 17%"}, {"frequency_cm-1": 104, "symmetry": "B3g", "relative_intensity": null, "raman_active": true, "kinetic_energy": "O 71%, Cr 16%"}, {"frequency_cm-1": 104, "symmetry": "B2u (∥ b)", "relative_intensity": 0, "raman_active": false, "kinetic_energy": "O 93%", "motion": "turns CrO₄ groups"}, {"frequency_cm-1": 107, "symmetry": "B2g", "relative_intensity": null, "raman_active": true, "kinetic_energy": "O 49%, Cr 33%, Cs 18%", "motion": "shifts CrO₄ groups"}, {"frequency_cm-1": 109, "symmetry": "B2u (∥ b)", "relative_intensity": 7, "raman_active": false, "kinetic_energy": "O 75%", "motion": "turns CrO₄ groups"}, {"frequency_cm-1": 109, "symmetry": "B3u (∥ a)", "relative_intensity": 2, "raman_active": false, "kinetic_energy": "O 61%, Cr 28%", "motion": "shifts CrO₄ groups"}, {"frequency_cm-1": 110, "symmetry": "B1g", "relative_intensity": null, "raman_active": true, "kinetic_energy": "O 74%", "motion": "turns CrO₄ groups"}, {"frequency_cm-1": 112, "symmetry": "B3g", "relative_intensity": null, "raman_active": true, "kinetic_energy": "O 91%", "motion": "turns CrO₄ groups"}, {"frequency_cm-1": 113, "symmetry": "Au", "relative_intensity": null, "raman_active": false, "kinetic_energy": "O 85%", "motion": "turns CrO₄ groups"}, {"frequency_cm-1": 115, "symmetry": "B1g", "relative_intensity": null, "raman_active": true, "kinetic_energy": "O 97%", "motion": "turns CrO₄ groups"}, {"frequency_cm-1": 117, "symmetry": "Ag", "relative_intensity": null, "raman_active": true, "kinetic_energy": "O 73%, Cs 20%", "motion": "turns CrO₄ groups"}, {"frequency_cm-1": 118, "symmetry": "B1u (∥ c)", "relative_intensity": 1, "raman_active": false, "kinetic_energy": "O 63%, Cs 21%, Cr 16%"}, {"frequency_cm-1": 124, "symmetry": "B2g", "relative_intensity": null, "raman_active": true, "kinetic_energy": "O 66%, Cr 18%, Cs 16%"}, {"frequency_cm-1": 124, "symmetry": "B3u (∥ a)", "relative_intensity": 2, "raman_active": false, "kinetic_energy": "O 62%, Cr 25%"}, {"frequency_cm-1": 352, "symmetry": "Ag", "relative_intensity": null, "raman_active": true, "kinetic_energy": "O 100%", "motion": "bends CrO₄ groups"}, {"frequency_cm-1": 352, "symmetry": "Au", "relative_intensity": null, "raman_active": false, "kinetic_energy": "O 100%", "motion": "bends CrO₄ groups"}, {"frequency_cm-1": 353, "symmetry": "B2u (∥ b)", "relative_intensity": 0, "raman_active": false, "kinetic_energy": "O 100%", "motion": "bends CrO₄ groups"}, {"frequency_cm-1": 354, "symmetry": "B3u (∥ a)", "relative_intensity": 0, "raman_active": false, "kinetic_energy": "O 100%", "motion": "bends CrO₄ groups"}, {"frequency_cm-1": 355, "symmetry": "B1g", "relative_intensity": null, "raman_active": true, "kinetic_energy": "O 100%", "motion": "bends CrO₄ groups"}, {"frequency_cm-1": 356, "symmetry": "B3g", "relative_intensity": null, "raman_active": true, "kinetic_energy": "O 100%", "motion": "bends CrO₄ groups"}, {"frequency_cm-1": 356, "symmetry": "B2g", "relative_intensity": null, "raman_active": true, "kinetic_energy": "O 100%", "motion": "bends CrO₄ groups"}, {"frequency_cm-1": 361, "symmetry": "B1u (∥ c)", "relative_intensity": 0, "raman_active": false, "kinetic_energy": "O 100%", "motion": "bends CrO₄ groups"}, {"frequency_cm-1": 393, "symmetry": "B1u (∥ c)", "relative_intensity": 1, "raman_active": false, "kinetic_energy": "O 77%, Cr 23%", "motion": "bends CrO₄ groups"}, {"frequency_cm-1": 394, "symmetry": "Ag", "relative_intensity": null, "raman_active": true, "kinetic_energy": "O 78%, Cr 22%", "motion": "bends CrO₄ groups"}, {"frequency_cm-1": 395, "symmetry": "B2g", "relative_intensity": null, "raman_active": true, "kinetic_energy": "O 79%, Cr 21%", "motion": "bends CrO₄ groups"}, {"frequency_cm-1": 395, "symmetry": "B3u (∥ a)", "relative_intensity": 0, "raman_active": false, "kinetic_energy": "O 78%, Cr 22%", "motion": "bends CrO₄ groups"}, {"frequency_cm-1": 396, "symmetry": "Au", "relative_intensity": null, "raman_active": false, "kinetic_energy": "O 77%, Cr 23%", "motion": "bends CrO₄ groups"}, {"frequency_cm-1": 396, "symmetry": "B2u (∥ b)", "relative_intensity": 0, "raman_active": false, "kinetic_energy": "O 77%, Cr 23%", "motion": "bends CrO₄ groups"}, {"frequency_cm-1": 399, "symmetry": "B1g", "relative_intensity": null, "raman_active": true, "kinetic_energy": "O 78%, Cr 22%", "motion": "bends CrO₄ groups"}, {"frequency_cm-1": 401, "symmetry": "B3g", "relative_intensity": null, "raman_active": true, "kinetic_energy": "O 78%, Cr 22%", "motion": "bends CrO₄ groups"}, {"frequency_cm-1": 403, "symmetry": "B3u (∥ a)", "relative_intensity": 2, "raman_active": false, "kinetic_energy": "O 79%, Cr 21%", "motion": "bends CrO₄ groups"}, {"frequency_cm-1": 404, "symmetry": "Ag", "relative_intensity": null, "raman_active": true, "kinetic_energy": "O 80%, Cr 20%", "motion": "bends CrO₄ groups"}, {"frequency_cm-1": 406, "symmetry": "B1u (∥ c)", "relative_intensity": 0, "raman_active": false, "kinetic_energy": "O 79%, Cr 21%", "motion": "bends CrO₄ groups"}, {"frequency_cm-1": 407, "symmetry": "B2g", "relative_intensity": null, "raman_active": true, "kinetic_energy": "O 81%, Cr 19%", "motion": "bends CrO₄ groups"}, {"frequency_cm-1": 899, "symmetry": "Ag", "relative_intensity": null, "raman_active": true, "kinetic_energy": "O 87%", "motion": "stretches Cr–O"}, {"frequency_cm-1": 900, "symmetry": "B1u (∥ c)", "relative_intensity": 14, "raman_active": false, "kinetic_energy": "O 94%", "motion": "stretches Cr–O"}, {"frequency_cm-1": 901, "symmetry": "B3u (∥ a)", "relative_intensity": 3, "raman_active": false, "kinetic_energy": "O 99%", "motion": "stretches Cr–O symmetrically"}, {"frequency_cm-1": 901, "symmetry": "B2g", "relative_intensity": null, "raman_active": true, "kinetic_energy": "O 97%", "motion": "stretches Cr–O symmetrically"}, {"frequency_cm-1": 906, "symmetry": "Ag", "relative_intensity": null, "raman_active": true, "kinetic_energy": "O 78%, Cr 22%", "motion": "stretches Cr–O"}, {"frequency_cm-1": 910, "symmetry": "B2u (∥ b)", "relative_intensity": 100, "raman_active": false, "kinetic_energy": "O 65%, Cr 35%", "motion": "stretches Cr–O antisymmetrically"}, {"frequency_cm-1": 911, "symmetry": "B1g", "relative_intensity": null, "raman_active": true, "kinetic_energy": "O 65%, Cr 35%", "motion": "stretches Cr–O antisymmetrically"}, {"frequency_cm-1": 911, "symmetry": "B1u (∥ c)", "relative_intensity": 74, "raman_active": false, "kinetic_energy": "O 71%, Cr 29%", "motion": "stretches Cr–O antisymmetrically"}, {"frequency_cm-1": 912, "symmetry": "Au", "relative_intensity": null, "raman_active": false, "kinetic_energy": "O 65%, Cr 35%", "motion": "stretches Cr–O antisymmetrically"}, {"frequency_cm-1": 912, "symmetry": "B3g", "relative_intensity": null, "raman_active": true, "kinetic_energy": "O 65%, Cr 35%", "motion": "stretches Cr–O antisymmetrically"}, {"frequency_cm-1": 913, "symmetry": "B2g", "relative_intensity": null, "raman_active": true, "kinetic_energy": "O 68%, Cr 32%", "motion": "stretches Cr–O antisymmetrically"}, {"frequency_cm-1": 915, "symmetry": "B3u (∥ a)", "relative_intensity": 88, "raman_active": false, "kinetic_energy": "O 67%, Cr 33%", "motion": "stretches Cr–O antisymmetrically"}, {"frequency_cm-1": 925, "symmetry": "B1u (∥ c)", "relative_intensity": 0, "raman_active": false, "kinetic_energy": "O 67%, Cr 33%", "motion": "stretches Cr–O antisymmetrically"}, {"frequency_cm-1": 927, "symmetry": "Ag", "relative_intensity": null, "raman_active": true, "kinetic_energy": "O 65%, Cr 35%", "motion": "stretches Cr–O antisymmetrically"}, {"frequency_cm-1": 941, "symmetry": "B2g", "relative_intensity": null, "raman_active": true, "kinetic_energy": "O 66%, Cr 34%", "motion": "stretches Cr–O antisymmetrically"}, {"frequency_cm-1": 952, "symmetry": "B3u (∥ a)", "relative_intensity": 0, "raman_active": false, "kinetic_energy": "O 68%, Cr 32%", "motion": "stretches Cr–O antisymmetrically"}]}, "ground_state": {"method": "r²SCAN", "program": "dft", "energy_above_hull_meV_per_atom": 0, "magnetic_order": "none"}, "notes_on_the_results": {"notes": ["The second strongest line, at 915 cm⁻¹, is 88% as strong as the strongest, so a small error could make them change places.", "The Born charges, as means over directions and each element's atoms, are 1.40 for Cs, 2.74 for Cr and −1.39 for O. A line's dipole needn't follow from the mean Born charges, since their principal values run from −2.71 to −0.64 for O."]}, "run_times": {"this_property": ["r²SCAN DFPT Γ-point phonons, permittivity and Born charges with their ground state (28 atoms, 16 k-points, further k-points of its own for the field's response): 1.7 min on 16 vCPUs (Intel Xeon)."]}}